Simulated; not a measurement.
{"fragment": "CHCCHCHC", "formula": "C5H3", "face": "γ-TiAl(110)", "about": "Part of a network of reactions for the thermal atomic layer deposition of TiAl on itself. The slab was cut from the crystal at rev-vdW-DF2's lattice (a = 2.808, c = 4.064 Å), and is 8.4 Å thick, with its lowest 57% of atoms held and Al outermost. Its indices are those of the usual four-atom cell, whose a is √2 times that one. In rev-vdW-DF2 it had the lowest surface energy, by only 1 to 3%, of 8 endings of 5 low-index faces that aren't polar, each in its smallest cell, at chemical potentials midway between those of the film's equilibria with its two neighbouring solids. In rev-vdW-DF2's tests of this slab with Cl, CO and an adatom, a finer k-mesh than the energies' moved an energy of adsorption by up to 0.02 eV (1.3%), a wider cell (where the site was the same) by 0.02 eV (1.4%), and more held layers by 0.09 eV (6.0%), where the percentages are of those energies' mean size. The film is taken to be this form of the crystal, though it may grow in another, or be amorphous. The clean slab has no moment in rev-vdW-DF2, but r²SCAN+rVV10 has a magnetic state that is 5 meV an atom lower, which isn't used.", "method": "Plane-wave PAW DFT. rev-vdW-DF2 made the structures and vibrations, from starts that learned potentials proposed, and r²SCAN+rVV10, optB88-vdW and RPBE are single points on those structures. optB88-vdW is close kin to rev-vdW-DF2, so their agreement shows little, and RPBE has no dispersion, so it binds large fragments too weakly. A star marks what is adsorbed. Each fragment is alone in its cell on a clean face, where a film that grows is crowded and rough. Energies are electronic, with no zero-point energy unless they say so. The slab is Al48Ti36, with its lowest 48 atoms held, in a cell of 1.37 nm² by 25 Å, with a dipole correction. Its k-mesh is 2×2 shifted for structures and 3×3 for energies, which are extrapolated from a Gaussian smearing of 0.2 eV. Each energy had a search for lower electronic states. rev-vdW-DF2's also tested for a magnet, and the other methods have spin only where it found one. Free molecules and solids were relaxed in rev-vdW-DF2 too, in cells and meshes of their own, and each method has one cutoff for them and the slab. Atoms count as bonded within 1.22 times the sum of their covalent radii plus 0.1 Å, and hollows of different stacking aren't told apart. Wavenumbers are with the slab held still, so by the reduced mass the stretch of a bond to one of its atoms is too low, by up to about half where that atom is much the lighter.", "search": "The learned potential PET-MAD relaxed 112 starts, which were made by docking it at random sites. It then tried 96 changes to the lowest. Another learned potential relaxed 144 more starts. DFT relaxed 3 of the proposed structures.", "known_errors": ["Against 9 binding energies of H, O and small molecules on Ru, Rh and Ir, derived from measurements, the mean absolute error was 0.33 eV (29% of the mean size) in rev-vdW-DF2, 0.49 (43%) in r²SCAN+rVV10, 0.33 (29%) in optB88-vdW and 0.29 (25%) in RPBE. In rev-vdW-DF2, all of them were too strong. RPBE's error is mostly that of NH₃ and two alkanes, which it binds too weakly or not at all. In rev-vdW-DF2, 7 differences between them of over 0.2 eV (0.61 on average) were 25% off, and 100% had the right sign. So rev-vdW-DF2 missed our pass mark (0.2 eV and 25%, with differences under 50% off and 85% right in sign). Trends between faces are barely tested. No measured case had a halogen, a precursor or a large ligand, or was on Mo or a compound.", "A random 75 early fragments were searched again, about three times as hard and from another seed. In rev-vdW-DF2 that found a state over 0.1 eV lower (3% of a mean formation energy) in 6 of them, by at most 0.8 eV. The larger ones among them had had about 50 to 65 starts on PET-MAD, where later ones have 112."], "first_starts_that_became_something_else_on_PET-MAD": {"cyclo[CCHCCHCH]*": 4, "cyclo[CCH(CCH)CH]*": 2, "cyclo[C(CH)CCHCH]*": 1, "CHCCHCC* + H*": 1, "others": 1}, "formation_energy_eV": {"reaction": "5 CH4(g) → CHCCHCHC* + 8.5 H2(g)", "rev-vdW-DF2": 5.12, "r²SCAN+rVV10": 5.87, "optB88-vdW": 5.1, "RPBE": 6.93, "range": "1.83 eV, 32% of their mean size (0.77 eV without RPBE)", "signs": "agree"}, "in_rev-vdW-DF2": {"bonded": "C to 2 Al and 2 Ti (×2); C to 1 Al (×2); C to 2 Al and 1 Ti", "bonds_to_the_slab_Å": {"C1–Ti(s)": [2.06, 2.27], "C1–Al(s)": [2.09, 2.12], "C2–Al(s)": [2.34], "C4–Al(s)": [2.3], "C6–Al(s)": [2.16, 2.34], "C6–Ti(s)": [2.23, 2.3], "C7–Al(s)": [2.05, 2.08], "C7–Ti(s)": [2.27]}, "own_bonds_Å": {"C1–C2": 1.44, "C2–H3": 1.1, "C2–C4": 1.43, "C4–H5": 1.1, "C4–C6": 1.47, "C6–C7": 1.47, "C7–H8": 1.1}, "bader_charge_e": -4.35, "bader_charges_e": {"C1": -1.63, "C2": -0.22, "H3": 0.03, "C4": -0.31, "H5": 0.02, "C6": -0.99, "C7": -1.28, "H8": 0.03}, "work_function_eV": {"clean": 4.29, "with_it": 3.98}, "d_band_centre_of_the_bonded_atoms_when_clean_eV": 1.13, "largest_move_of_a_slab_atom_Å": 0.28, "wavenumbers_cm-1": "162 228 294 306 324 336 388 439 518 553 688 695 730 796 920 1028 1075 1121 1168 1314 1328 2944 2956 2980", "poses_and_their_eV_above_it_on_the_structures_mesh": [["C to 2 Al and 2 Ti (×2); C to 1 Al (×2); C to 2 Al and 1 Ti", 0.0], ["C to 2 Al and 2 Ti (×2); C to 1 Al (×2); C to 2 Al and 1 Ti", 0.14]], "structure_Å": "C1 0.00 0.00 0.31; C2 0.43 0.70 1.51; H3 0.70 0.14 2.42; C4 0.40 2.12 1.58; H5 0.45 2.59 2.57; C6 -0.23 2.85 0.47; C7 -0.93 4.11 0.79; H8 -0.76 4.51 1.80; Ti(s) -0.04 -1.39 -1.21; Ti(s) -0.12 1.50 -1.38; Al(s) 2.07 -0.08 0.04; Al(s) -2.11 -0.03 0.07; Al(s) 2.09 2.79 0.16; Ti(s) 0.04 4.23 -1.26; Al(s) -2.35 2.75 0.12; Al(s) -2.12 5.54 -0.06"}, "run_times": ["a search for a fragment's poses with the learned potential PET-MAD (92 atoms): 549 s on 16 vCPUs (AMD EPYC).", "relaxations with a learned potential, and not DFT (92 atoms): 25 s on one shared H100.", "rev-vdW-DF2 relaxation of a slab, 4 runs (84 to 92 atoms): 24 to 124 s each on 16 vCPUs (AMD EPYC).", "rev-vdW-DF2 single point on a slab, with a search for lower electronic states, 3 runs (84 to 92 atoms): 22 to 263 s each on 16 vCPUs (AMD EPYC).", "r²SCAN+rVV10 single point on a slab, with a search for lower electronic states, 2 runs (84 to 92 atoms): 85 to 131 s each on 16 vCPUs (AMD EPYC).", "optB88-vdW single point on a slab, with a search for lower electronic states, 2 runs (84 to 92 atoms): 35 to 49 s each on 16 vCPUs (AMD EPYC).", "RPBE single point on a slab, with a search for lower electronic states, 2 runs (84 to 92 atoms): 26 to 75 s each on 16 vCPUs (AMD EPYC, Intel Xeon).", "rev-vdW-DF2 force constants of an adsorbate by finite differences in the DFT code, 2 runs (92 atoms): 761 to 1,205 s each on 16 vCPUs (Intel Xeon)."]}